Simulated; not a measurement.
{"formula": "CdGeIrO6", "space_group": "P-31c", "property": "effective masses", "method": {"name": "r²SCAN without spin–orbit coupling or phonons, as the bare bands' conductivity masses, averaged over each edge's carriers at 300 K", "program": "The DFT code and BoltzTraP2 26.3.1", "known_error": "We have no test on magnets or on bands as narrow as its holes', whose masses depend strongly on the functional, and whose real carriers often hop as small polarons."}, "notes": ["A carrier's mass is the harmonic mean over directions.", "The distance to the next band is the least at one k-point, among the states within 0.1 eV of the edge.", "The masses are averaged over magnetic domains.", "Spin–orbit coupling on its heavy atoms can change the masses markedly.", "The moments are held in their order, which a real crystal may have lost at 300 K. Another order, even of nearly the same energy, can halve or double a heavy mass.", "The remaining notes are on the crystal's structure and ground state.", "The magnetic orders were compared without spin–orbit coupling, which is strong on Ir, and can change which is lowest.", "r²SCAN can choose the wrong magnetic order, or give one to a crystal that really has none."], "caution": "Some of these results are doubtful; see the notes after them.", "structure": {"cell": {"a": 5.058, "c": 9.579}, "sites": [["Cd", "2b", 0, 0, 0], ["Ge", "2c", "1/3", "2/3", 0.25], ["Ir", "2d", "2/3", "1/3", 0.25], ["O", "12i", 0.0047, 0.3704, 0.1419]], "relaxed_in": "r²SCAN", "starting_structure": "a calculated one from the Alexandria database"}, "values": {"electron_mass_mₑ": 1.8, "electron_masses_by_direction_mₑ": {"in the ab plane": 1.3, "along c": 14}, "electron_density_of_states_mass_mₑ": 3.7, "effective_density_of_conduction_states_at_300_K_per_cm3": 1.8e+20, "distance_to_the_next_conduction_band_of_its_spin_eV": 0.0, "hole_mass_mₑ": 3.4, "hole_masses_by_direction_mₑ": {"in the ab plane": 3.5, "along c": 3.4}, "hole_density_of_states_mass_mₑ": 5.1, "effective_density_of_valence_states_at_300_K_per_cm3": 2.9e+20, "distance_to_the_next_valence_band_of_its_spin_eV": 0.0}, "ground_state": {"method": "r²SCAN", "program": "dft", "energy_above_hull_meV_per_atom": 41, "magnetic_order": "antiferromagnetic", "kind_of_order_is_decided_in_this_method": false}, "notes_on_the_results": {"notes": ["The gap of these bands, 0.51 eV, is well under HSE06's, 1.65, but HSE06 can overstate the gaps of such compounds, so either may be the nearer.", "The real crystal may be a metal, without these band edges.", "The magnetic cell is twice as large as the crystal's primitive cell. That folds the bands, so the next band can be the same one, brought from another wavevector.", "The remaining notes are on the crystal's structure and ground state.", "The magnetic order is undecided, since the states that were compared may fill their orbitals differently.", "Without a U, the gap in r²SCAN of a compound with moments on an open d shell can be several times too narrow."]}, "run_times": {"this_property": ["r²SCAN single point with band energies, 6 runs (36 atoms, 90 k-points, spin-polarised): from 19 s (bands at 46 k-points) to 5.6 min (bands at 320 k-points) on 16 vCPUs, summing to 14 min.", "BoltzTraP2, band interpolation and Boltzmann transport (36 atoms, 18 bands, 541 irreducible k-points): 8 s on 4 vCPUs (Intel Xeon).", "Together these used 3.8 vCPU-hours."]}}